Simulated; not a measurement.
{"material": "amorphous SiO₂/largely crystalline HfO₂ with an oxide layer of 50% Ba and 50% Ca", "family": "dipole layers between amorphous silica and largely crystalline hafnia", "design": {"dopant": "Ca", "codopant": "Ba", "share": 50}, "added_cations_1e14_per_cm2": {"Ba": 3.63, "Ca": 3.63}, "method": "Learned potentials made this structure. NEP89 quenched the two films, and PET-MAD relaxed them, and then, with every mass set to 25 u, melted the middle of the stack at 5000 K, held it at 3200 K for 4.5 ps, cooled it to 1400 K in 9 ps and then to 100 K, and relaxed it. r²SCAN at 500 eV (PAW, Γ point, dipole correction) then relaxed it for up to 12 steps, towards 0.12 eV/Å. Atoms tagged 0 stayed where the potentials put them, and those tagged 2 moved as one body. The undoped stacks' and crystalline oxides' values were calculated beforehand in the DFT code, with the same PAW files. A threshold shift is the vacuum step of a blank, which is the same stack with a layer of HfO₂, less this stack's.", "check_against_measurements": "This method missed its check: for six elements, differences between mean shifts were 0.32 V off, where 0.25 was allowed and predicting no change gives 0.44. That supports a large change's direction, and not its size. The other quantities are unchecked. No measured shift was compared for Ba. No measured shift was compared for Ca.", "limits": "There is no silicon channel, gate metal or fixed charge, and the layer was put at the interface by hand. The potentials have no explicit long-range electrostatics. PET-MAD's energies favour large dipoles more than r²SCAN's do, so it probably exaggerates differences between layers. The slab's free faces can set its gap. The melt's height is fixed by an assumed volume for each oxide, which the added thickness mostly repeats.", "note": "This is one small glass. Its step scatters from glass to glass by 0.6 to 1.2 V, depending on the layer, so only the mean of many is a prediction. A state's shares are as the DFT code divides it among the atoms, and another division would give other shares.", "zero_of_the_shifts": "The blank only adds HfO₂ to HfO₂, which should shift nothing, yet its vacuum step lies 0.26 ± 0.05 V from that of the stack with no layer, for an unknown cause. So the zero of these shifts is unsure by about that much, and those from the blank were mostly more negative than the measured ones.", "threshold_shift_of_all_cells_V": {"mean": -1.093, "standard_error": 0.077, "cells": 128, "mean_from_the_stack_with_no_layer": -0.828}, "r2SCAN": {"vacuum_step_hafnia_less_silica_eV": 0.4, "slab_gap_eV": 3.86, "highest_filled_state_shares": {"Si": 0.0, "O": 0.95, "Hf": 0.04, "Ba": 0.0, "Ca": 0.0}, "lowest_empty_state_shares": {"Si": 0.2, "O": 0.72, "Hf": 0.02, "Ba": 0.05, "Ca": 0.01}, "threshold_shift_V": -2.704, "largest_force_left_eV_per_angstrom": 0.115, "dopants": {"Ba": {"effective_coordination_number": 6.29, "oxygen_bond_angstrom": 2.771, "share_of_its_oxygens_on_Si": 0.5, "share_of_its_oxygens_on_Hf": 0.62}, "Ca": {"effective_coordination_number": 5.07, "oxygen_bond_angstrom": 2.361, "share_of_its_oxygens_on_Si": 0.53, "share_of_its_oxygens_on_Hf": 0.58}}, "Si_O_Si_bridges": 42, "oxygens_on_one_Si": 12, "O_O_bonds": 0}, "structure_from_the_learned_potentials": {"cell_angstrom": [10.5, 10.5, 29.0], "elements": "Si O Si Si Si O O Si O O Si O O O O O Si O Si O O O O Si O Si Si O O O O Si O O O Si Si Si O O O Si Si Si Si O Si O O O O O O Si O O Si O O O O O O O O O Si O O Si O O Hf Hf O O O O Hf O Hf O O O O O O O Hf O O O O Hf Hf O O O Hf Hf O O Hf Hf O O O Hf O O O O O O O Hf Hf O Hf O O O O O O O O Hf O Hf O Hf Hf O O Hf O Hf O Hf O Hf Hf O O O Ba Ba Ca Ca O O O Ca Ca O O Ba O Ba", "tags": "0001010000011000011101010110001101000011101101101010110000110100111010112122212111221112112122221221222122112211222122111122111212112112212211111111111111111111", "positions_angstrom": [[4.517, 4.554, 6.138], [3.075, 4.313, 6.831], [4.161, 9.939, 6.155], [6.761, 8.128, 11.802], [8.043, 7.101, 6.221], [5.547, 2.359, 11.977], [4.951, 3.144, 5.482], [3.866, 0.668, 8.636], [1.1, 3.578, 8.498], [8.564, 9.489, 8.587], [5.426, 1.963, 6.499], [6.21, 0.192, 15.102], [9.724, 3.661, 17.586], [9.339, 2.092, 8.226], [1.422, 2.11, 6.391], [8.844, 5.83, 5.624], [1.598, 0.598, 6.972], [6.955, 9.594, 12.498], [10.104, 0.123, 12.504], [8.103, 8.139, 10.736], [9.036, 8.365, 6.283], [2.919, 2.24, 12.117], [6.899, 2.22, 7.064], [3.167, 2.749, 15.872], [2.257, 0.732, 8.45], [4.338, 6.96, 10.394], [9.287, 8.979, 10.019], [7.51, 6.721, 7.718], [4.508, 1.939, 7.852], [8.569, 0.456, 6.33], [1.616, 7.307, 11.99], [1.702, 8.285, 10.603], [5.689, 4.797, 7.245], [1.057, 0.624, 13.118], [2.621, 10.382, 5.936], [6.006, 6.187, 8.017], [9.541, 4.578, 6.34], [8.461, 1.982, 6.845], [2.965, 7.616, 9.745], [5.429, 6.11, 9.515], [0.202, 8.168, 9.856], [9.264, 9.726, 7.119], [1.732, 2.117, 13.184], [2.181, 5.745, 12.075], [1.624, 3.633, 6.945], [8.932, 1.134, 13.027], [4.655, 0.368, 14.635], [5.227, 0.574, 5.684], [5.266, 8.125, 11.059], [0.638, 4.596, 6.081], [0.47, 2.97, 12.713], [5.017, 7.252, 7.296], [9.689, 10.338, 10.911], [4.292, 1.408, 11.785], [9.304, 4.631, 7.973], [4.519, 5.859, 5.147], [5.155, 7.275, 5.67], [0.322, 10.137, 7.164], [6.885, 6.824, 12.691], [3.698, 5.83, 11.409], [6.736, 7.377, 5.286], [1.934, 2.489, 14.748], [4.384, 8.617, 5.249], [4.37, 9.854, 7.795], [1.999, 9.679, 11.23], [9.658, 3.32, 10.404], [10.243, 4.042, 11.759], [8.979, 3.137, 5.823], [2.512, 2.456, 17.313], [10.008, 3.449, 8.858], [4.316, 0.783, 10.224], [0.919, 5.04, 11.24], [3.639, 2.8, 22.333], [1.901, 2.735, 19.22], [8.883, 1.389, 21.847], [3.642, 1.428, 23.807], [1.892, 3.918, 22.03], [3.473, 7.949, 20.176], [0.141, 2.803, 22.328], [5.557, 2.251, 17.804], [5.464, 1.547, 19.674], [0.264, 8.146, 20.149], [5.388, 1.389, 21.847], [3.637, 6.688, 23.778], [1.034, 0.732, 19.036], [8.371, 5.252, 19.221], [0.074, 6.41, 18.268], [1.894, 9.174, 22.019], [5.39, 8.868, 19.668], [7.384, 3.092, 15.422], [7.14, 4.248, 23.851], [0.1, 2.962, 20.203], [3.636, 4.246, 23.853], [0.143, 8.058, 22.299], [5.388, 5.396, 23.417], [8.888, 3.915, 22.036], [8.307, 1.652, 18.211], [3.646, 9.484, 23.837], [8.893, 0.133, 23.425], [7.072, 1.65, 16.595], [5.388, 3.916, 22.041], [0.142, 4.248, 23.846], [7.143, 8.054, 22.303], [3.4, 8.104, 16.489], [0.139, 6.688, 23.771], [5.385, 6.643, 21.825], [3.954, 10.473, 19.719], [8.931, 7.137, 19.627], [5.397, 9.172, 22.022], [1.892, 6.648, 21.821], [10.055, 5.268, 15.369], [2.087, 8.747, 18.1], [7.137, 1.43, 23.808], [0.144, 9.485, 23.837], [0.142, 1.429, 23.798], [8.823, 3.22, 19.372], [3.644, 8.055, 22.3], [7.137, 6.688, 23.779], [8.021, 10.01, 14.257], [2.998, 6.411, 17.557], [2.04, 7.673, 15.173], [7.184, 5.699, 16.662], [8.884, 6.644, 21.822], [7.146, 9.485, 23.842], [5.282, 8.288, 17.804], [3.701, 2.654, 20.115], [8.392, 7.918, 17.855], [1.891, 5.396, 23.41], [8.689, 0.445, 15.91], [7.137, 2.802, 22.334], [3.662, 9.821, 15.301], [6.713, 7.572, 16.483], [8.89, 5.396, 23.412], [2.149, 4.724, 19.291], [7.118, 7.899, 20.216], [5.395, 0.134, 23.426], [1.896, 1.391, 21.845], [9.188, 5.453, 17.119], [8.892, 9.173, 22.02], [1.895, 0.134, 23.423], [6.512, 10.425, 19.33], [2.092, 9.772, 19.772], [1.856, 6.671, 19.186], [9.85, 9.294, 13.368], [6.968, 2.852, 20.222], [4.992, 7.171, 15.527], [7.46, 1.462, 10.771], [5.503, 4.836, 13.872], [2.313, 9.113, 13.46], [1.843, 5.513, 15.632], [3.75, 4.23, 15.848], [4.292, 0.262, 13.013], [8.987, 4.446, 12.62], [9.422, 3.116, 14.617], [9.583, 10.338, 17.954], [2.332, 5.128, 13.498], [7.892, 8.233, 15.044], [4.917, 4.791, 18.266], [4.359, 1.848, 15.212], [9.439, 6.799, 13.408]]}, "structure_after_r2SCAN": {"cell_angstrom": [10.5, 10.5, 29.0], "elements": "Si O Si Si Si O O Si O O Si O O O O O Si O Si O O O O Si O Si Si O O O O Si O O O Si Si Si O O O Si Si Si Si O Si O O O O O O Si O O Si O O O O O O O O O Si O O Si O O Hf Hf O O O O Hf O Hf O O O O O O O Hf O O O O Hf Hf O O O Hf Hf O O Hf Hf O O O Hf O O O O O O O Hf Hf O Hf O O O O O O O O Hf O Hf O Hf Hf O O Hf O Hf O Hf O Hf Hf O O O Ba Ba Ca Ca O O O Ca Ca O O Ba O Ba", "tags": "0001010000011000011101010110001101000011101101101010110000110100111010112122212111221112112122221221222122112211222122111122111212112112212211111111111111111111", "positions_angstrom": [[4.517, 4.554, 6.138], [3.075, 4.313, 6.831], [4.161, 9.939, 6.155], [6.637, 8.231, 11.7], [8.043, 7.101, 6.221], [5.382, 2.409, 11.982], [4.951, 3.144, 5.482], [3.866, 0.668, 8.636], [1.1, 3.578, 8.498], [8.564, 9.489, 8.587], [5.426, 1.963, 6.499], [5.888, -0.018, 15.051], [9.152, 3.641, 17.288], [9.339, 2.092, 8.226], [1.422, 2.11, 6.391], [8.844, 5.83, 5.624], [1.598, 0.598, 6.972], [6.778, 9.743, 12.31], [9.915, 0.247, 12.409], [8.045, 8.166, 10.723], [9.036, 8.365, 6.283], [2.727, 2.299, 11.905], [6.899, 2.22, 7.064], [3.051, 2.755, 15.859], [2.257, 0.732, 8.45], [4.268, 6.978, 10.303], [9.235, 9.002, 10.017], [7.51, 6.721, 7.718], [4.508, 1.939, 7.852], [8.569, 0.456, 6.33], [1.571, 7.334, 11.898], [1.662, 8.297, 10.51], [5.689, 4.797, 7.245], [0.886, 0.741, 12.917], [2.621, 10.382, 5.936], [6.006, 6.187, 8.017], [9.541, 4.578, 6.34], [8.461, 1.982, 6.845], [2.896, 7.607, 9.622], [5.399, 6.091, 9.492], [0.137, 8.185, 9.818], [9.264, 9.726, 7.119], [1.611, 2.203, 13.062], [2.12, 5.774, 11.997], [1.624, 3.633, 6.945], [8.741, 1.266, 12.873], [4.35, 0.334, 14.622], [5.227, 0.574, 5.684], [5.188, 8.185, 10.884], [0.638, 4.596, 6.081], [0.336, 3.146, 12.829], [5.017, 7.252, 7.296], [9.589, 10.403, 10.825], [4.134, 1.468, 11.747], [9.304, 4.631, 7.973], [4.519, 5.859, 5.147], [5.155, 7.275, 5.67], [0.322, 10.137, 7.164], [6.717, 6.982, 12.66], [3.622, 5.853, 11.301], [6.736, 7.377, 5.286], [2.009, 2.42, 14.593], [4.384, 8.617, 5.249], [4.37, 9.854, 7.795], [1.98, 9.698, 11.102], [9.676, 3.274, 10.396], [10.13, 4.113, 11.745], [8.979, 3.137, 5.823], [2.164, 2.455, 17.165], [10.008, 3.449, 8.858], [4.295, 0.798, 10.208], [0.837, 5.07, 11.202], [3.12, 2.786, 22.064], [1.41, 2.762, 19.016], [8.363, 1.375, 21.579], [3.122, 1.414, 23.538], [1.373, 3.904, 21.762], [2.966, 7.938, 19.902], [-0.379, 2.79, 22.059], [5.15, 2.547, 17.679], [4.927, 1.585, 19.412], [-0.236, 8.177, 19.88], [4.868, 1.376, 21.578], [3.118, 6.674, 23.509], [0.54, 0.758, 18.774], [7.793, 5.299, 18.883], [-0.45, 6.413, 18.062], [1.375, 9.161, 21.75], [4.866, 8.905, 19.404], [6.925, 3.142, 15.231], [6.62, 4.235, 23.583], [-0.432, 2.983, 19.922], [3.117, 4.232, 23.584], [-0.376, 8.044, 22.03], [4.868, 5.382, 23.148], [8.369, 3.901, 21.767], [7.784, 1.645, 18.008], [3.126, 9.47, 23.568], [8.373, 0.12, 23.156], [6.518, 1.724, 16.409], [4.868, 3.902, 21.772], [-0.378, 4.234, 23.577], [6.623, 8.041, 22.034], [2.968, 8.106, 16.309], [-0.38, 6.674, 23.502], [4.866, 6.629, 21.556], [3.414, 10.496, 19.528], [8.408, 7.179, 19.365], [4.878, 9.159, 21.753], [1.373, 6.634, 21.552], [9.792, 5.225, 15.202], [1.606, 8.778, 17.837], [6.618, 1.416, 23.54], [-0.375, 9.472, 23.568], [-0.378, 1.415, 23.529], [8.285, 3.244, 19.113], [3.124, 8.042, 22.032], [6.618, 6.674, 23.511], [7.777, 10.112, 14.115], [2.538, 6.418, 17.349], [1.658, 7.634, 14.959], [6.823, 5.871, 16.206], [8.364, 6.63, 21.553], [6.627, 9.471, 23.574], [4.82, 8.041, 17.651], [3.208, 2.7, 19.881], [7.907, 8.094, 17.668], [1.372, 5.382, 23.141], [8.354, 0.745, 15.636], [6.618, 2.788, 22.065], [3.211, 9.922, 15.243], [6.326, 7.732, 16.209], [8.37, 5.382, 23.143], [1.618, 4.745, 19.04], [6.598, 7.967, 19.96], [4.875, 0.12, 23.157], [1.376, 1.378, 21.577], [8.753, 5.466, 16.844], [8.373, 9.159, 21.751], [1.376, 0.12, 23.154], [5.846, 10.462, 18.727], [1.56, 9.787, 19.529], [1.354, 6.696, 18.959], [9.674, 9.432, 13.296], [6.46, 2.853, 19.987], [4.626, 7.438, 15.192], [7.296, 1.629, 10.716], [5.283, 4.993, 13.886], [2.019, 9.179, 13.356], [1.576, 5.428, 15.474], [3.57, 4.252, 15.83], [4.033, 0.358, 13.003], [8.795, 4.563, 12.431], [9.041, 3.027, 14.62], [9.112, 10.386, 17.682], [2.338, 5.139, 13.403], [7.757, 8.38, 14.947], [4.553, 5.0, 18.384], [4.313, 1.788, 15.364], [9.267, 6.882, 13.348]]}, "run_times": ["melt and quench of 2 cells with the learned potential PET-MAD, 64 runs (160 atoms): 1,966 to 6,242 s each on 4 vCPUs (AMD EPYC, Intel Xeon).", "r²SCAN relaxation, 128 runs (160 atoms): 118 to 1,112 s each on 16 vCPUs (AMD EPYC, Intel Xeon).", "HSE06 single point, 4 runs (160 atoms): 519 to 1,405 s each on 16 vCPUs (AMD EPYC, Intel Xeon)."]}